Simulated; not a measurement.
{"formula": "UAs2", "space_group": "P4/nmm", "property": "a calculation that gave no result", "of": "the formation energy and the cohesive energy", "method": {"name": "the RPA on formation and cohesion, starting from the crystal as relaxed in r²SCAN", "program": "VASP 6.6.1", "in_general": "Exact exchange plus correlation in the random-phase approximation (RPA), on r²SCAN's orbitals, for the relaxed crystal, its elements and most free atoms, without vibrations. It takes metals and magnets. In our tests it missed 41 measured formation enthalpies by 0.05 eV per atom on average, and r²SCAN by 0.07. Twelve light insulators' cohesive energies were 0.1 to 0.4 eV per atom below the measurements in Goldzak et al. (2022). VASP gives the exchange and correlation energies. In a second check, our DFT code repeats them for the crystal and most elements, but no free atom. Our own scripts combine and extrapolate runs with several cutoffs, k-meshes, boxes and frozen cores."}, "notes": ["Its times may leave out other runs that it had begun."], "structure": {"origin_choice": 2, "cell": {"a": 3.987, "c": 8.269}, "sites": [["U", "2c", 0.25, 0.25, 0.2823], ["As", "2a", 0.75, 0.25, 0], ["As", "2c", 0.25, 0.25, 0.6387]], "relaxed_in": "r²SCAN", "starting_structure": "a measured one from the Crystallography Open Database"}, "notes_on_the_results": {"notes": ["It was stopped before it finished."]}, "run_times": {"this_calculation": ["Choice of k-meshes: 1 s on 4 vCPUs (AMD EPYC).", "VASP, r²SCAN ground state (12 atoms, 6 k-points, spin-polarised): 4.5 min on 16 vCPUs (AMD EPYC).", "VASP, r²SCAN ground state, unfinished (12 atoms, 1,296 k-points, spin-polarised): 20 h on 16 vCPUs (Intel Xeon).", "Together these used 321 vCPU-hours."]}}